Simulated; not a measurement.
{"material": "Ni(111) on PbO(001) (litharge structure)", "family": "metal films on oxides and halides", "design": {"metal": "Ni(111)", "substrate": "PbO(001)"}, "interface": "Ni(111) on PbO(001) (litharge structure)", "metal_structure": "fcc", "model": "A clean film on a clean face, at 0 K. It is strained to a common cell with at least six of its atoms to a layer, and never to a smaller one or a multiple of that, even where the two lattices match, so it usually meets the face at many different sites. The work of adhesion is the work to part them, or twice the metal's surface energy if that is less. The contact angle follows from it by the Young–Dupré equation.", "method": "r²SCAN+rVV10 with PAW at 450 eV, in the DFT code. The learned potential PET-MAD searched for the face's reconstruction and the film's placing, and DFT relaxed the lowest that it found, with the ceramic's lower half held and the film's outer layers rigid. There is no dipole correction. Each material's crystal and surface energy, and an insulator's band edges, were calculated once beforehand, and aren't among this design's timed runs.", "check_against_measurements": {"summary": "The work of adhesion was compared with published wetting, mostly read at second hand (Harding 1970, Ogino 1973, Li 1992, Gladkikh 2015, and others). Nearly all is of liquid drops, whose works were divided by 0.78, the median ratio of the liquids' measured tensions to the calculated surface energies. On 46 pairs, changes were 0.73 J/m² off, against 0.84 for predicting none, but changes of substrate alone were no better than predicting none, and Fe, Co and Ni on silica came out about 1 J/m² too low. So the least change is supported only for a change of metal. A single contact angle, fitted to all pairs, does better, at 0.60. Pairs that reacted in the laboratory were left out, though some are allowed here, such as Ti on MgO. The angle was not scored, and the height and the barrier are unchecked. Three pairs that were found later, on Y₂O₃ and BaTiO₃, were missed by 0.4 to 0.6 J/m², and leave those figures nearly as they are. Only 16 of the listed crystals were compared, so the rest are unchecked, as are films of Sb, Bi and compounds.", "properties": {"work of adhesion": {"bar": "missed, with an error in a change of 0.73 J/m² where at most 0.45 was allowed, and 73% of signs right where 80% were needed", "least_change_taken_as_resolved": "0.8 J/m²"}}, "failed": {"a work of adhesion's change between two substrates": "an error in a change of 0.68 J/m², against a bar of 0.45 and 0.60 for predicting no change"}}, "warnings": ["A barrier below about 1 eV may be no barrier at all, since r²SCAN's Fermi level stops near its own conduction edge, which lies up to 0.8 eV below HSE06's.", "The pair was screened for reactions by a potential with no spin, which can miss this metal's.", "There is no spin–orbit coupling, which weakens the bonds of metallic bismuth, and lowers the conduction edge of a compound of lead or bismuth."], "work_of_adhesion_J_per_m2": 0.97, "work_to_part_J_per_m2": 0.97, "work_to_part_before_sides_relax_J_per_m2": 0.99, "work_to_part_by_PET_MAD_J_per_m2": 0.83, "given_back_as_sides_relax_J_per_m2": {"film": 0.0, "ceramic": 0.01}, "contact_angle_degrees": 127, "metal_surface_energy_J_per_m2": 2.47, "ceramic_surface_energy_mean_of_both_faces_J_per_m2": 0.19, "first_layer_above_highest_ceramic_atom_angstrom": 2.41, "first_layer_to_nearest_ceramic_atom": {"Ni–Pb": {"least_angstrom": 2.52, "mean_angstrom": 2.92, "film_atoms": 15, "film_atoms_near_the_least": 8, "near_means_within_angstrom": 0.35}, "Ni–O": {"least_angstrom": 3.65, "mean_angstrom": 3.81, "film_atoms": 15, "film_atoms_near_the_least": 13, "near_means_within_angstrom": 0.35}}, "in_the_top_angstrom_of_a_cell_of_the_bare_face": "1 Pb", "area_angstrom2": 79.2, "film_principal_strains": [0.0267, -0.0121], "angle_as_laid_between_film_shortest_in_plane_bond_and_face_shortest_repeat_degrees": 12.5, "k_mesh": [3, 3, 1], "electron_barrier_with_HSE06_edges_eV": 0.75, "ceramic_HSE06_gap_on_its_mesh_eV": 1.89, "barrier_range_over_the_middle_atoms_eV": 0.13, "barrier_definition": "The bulk's HSE06 conduction edge, lined up on the electrostatic potential at the slab's middle atoms, less the slab's r²SCAN+rVV10 Fermi level. The range is the span of those atoms' line-ups. That span is between single sites of a thin, relaxed slab, and isn't the mean's error. In 173 test designs the innermost atoms alone moved the mean by at most about 0.25 eV.", "bulk_HSE06_and_r2SCAN_edges_seconds_on_16_CPUs": 52, "crystals": ["PbO is indexed in P4/nmm, with a = 3.979 Å, c = 5.008 Å, as DFT relaxed it. It started from the Crystallography Open Database's entry 9012701, which PET-MAD relaxed first."], "structure_relaxed_by_PET_MAD": {"cell_angstrom": [[3.979, 7.958, 0.0], [-7.958, 3.979, 0.0], [0.0, 0.0, 27.071]], "elements": ["Pb", "Pb", "Pb", "Pb", "Pb", "O", "O", "O", "O", "O", "O", "O", "O", "O", "O", "Pb", "Pb", "Pb", "Pb", "Pb", "Pb", "Pb", "Pb", "Pb", "Pb", "O", "O", "O", "O", "O", "O", "O", "O", "O", "O", "Pb", "Pb", "Pb", "Pb", "Pb", "Ni", "Ni", "Ni", "Ni", "Ni", "Ni", "Ni", "Ni", "Ni", "Ni", "Ni", "Ni", "Ni", "Ni", "Ni", "Ni", "Ni", "Ni", "Ni", "Ni", "Ni", "Ni", "Ni", "Ni", "Ni", "Ni", "Ni", "Ni", "Ni", "Ni", "Ni", "Ni", "Ni", "Ni", "Ni", "Ni", "Ni", "Ni", "Ni", "Ni", "Ni", "Ni", "Ni", "Ni", "Ni", "Ni", "Ni", "Ni", "Ni", "Ni", "Ni", "Ni", "Ni", "Ni", "Ni", "Ni", "Ni", "Ni", "Ni", "Ni"], "positions_angstrom": [[-3.98, 5.969, 5.5], [-3.98, 9.948, 5.5], [-0.001, 1.99, 5.5], [-0.001, 5.969, 5.5], [-3.98, 1.99, 5.5], [-3.981, 3.981, 6.695], [-3.981, 7.96, 6.695], [-0.002, 0.002, 6.695], [-0.002, 3.981, 6.695], [-0.002, 7.96, 6.695], [-1.992, 5.97, 6.697], [-1.992, 9.948, 6.697], [-5.97, 5.97, 6.697], [1.987, 5.97, 6.697], [-1.992, 1.991, 6.697], [-1.99, 3.979, 7.889], [-1.99, 7.958, 7.889], [-5.968, 3.979, 7.889], [1.989, 3.979, 7.889], [1.989, 7.958, 7.889], [-3.964, 5.975, 10.886], [-3.971, 9.92, 10.875], [-0.01, 2.01, 10.868], [-0.002, 5.961, 10.891], [-3.974, 1.986, 10.882], [-3.975, 3.985, 12.074], [-3.973, 7.947, 12.095], [-0.002, -0.0, 12.03], [0.0, 3.98, 12.094], [0.005, 7.953, 12.07], [-1.986, 5.966, 12.096], [-1.987, 9.939, 12.069], [-5.973, 5.973, 12.059], [1.995, 5.954, 12.074], [-1.988, 2.0, 12.073], [-1.999, 3.981, 13.269], [-1.983, 7.956, 13.271], [-5.974, 3.998, 13.219], [-5.977, 7.945, 13.263], [2.01, 7.939, 13.225], [-2.538, 9.137, 15.621], [-3.065, 6.744, 15.621], [0.382, 12.32, 15.614], [-0.148, 9.933, 15.637], [-4.395, 10.729, 15.626], [-4.91, 8.346, 15.621], [-5.448, 5.953, 15.614], [-2.008, 11.514, 15.663], [-6.258, 12.324, 15.662], [-6.776, 9.933, 15.625], [-7.309, 7.546, 15.612], [-3.859, 13.118, 15.63], [-0.674, 7.543, 15.617], [-9.158, 9.144, 15.611], [-5.713, 14.7, 15.621], [-1.552, 10.15, 17.6], [-2.08, 7.763, 17.607], [-2.608, 5.377, 17.595], [0.838, 10.947, 17.598], [-3.412, 11.745, 17.605], [-3.936, 9.354, 17.586], [-4.463, 6.966, 17.592], [-1.009, 12.543, 17.6], [-5.262, 13.342, 17.598], [-5.791, 10.942, 17.608], [-6.323, 8.561, 17.604], [-2.872, 14.13, 17.592], [-7.654, 12.538, 17.601], [-8.183, 10.15, 17.583], [-8.702, 7.764, 17.594], [-0.562, 11.172, 19.569], [-1.093, 8.784, 19.569], [-1.623, 6.397, 19.569], [-2.154, 4.01, 19.569], [-2.419, 12.763, 19.569], [-2.95, 10.376, 19.569], [-3.48, 7.988, 19.569], [-4.011, 5.601, 19.569], [-4.276, 14.355, 19.569], [-4.806, 11.967, 19.569], [-5.337, 9.58, 19.569], [-5.868, 7.193, 19.569], [-6.663, 13.559, 19.569], [-7.194, 11.172, 19.569], [-7.724, 8.784, 19.569], [-2.508, 9.049, 21.57], [-3.038, 6.662, 21.57], [0.41, 12.232, 21.57], [-0.12, 9.845, 21.57], [-4.364, 10.641, 21.57], [-4.895, 8.254, 21.57], [-5.426, 5.866, 21.57], [-1.977, 11.437, 21.57], [-6.221, 12.232, 21.57], [-6.752, 9.845, 21.57], [-7.282, 7.458, 21.57], [-3.834, 13.028, 21.57], [-0.651, 7.458, 21.57], [-9.139, 9.049, 21.57], [-5.691, 14.62, 21.57]]}, "structure_relaxed_by_DFT": {"cell_angstrom": [[3.979, 7.958, 0.0], [-7.958, 3.979, 0.0], [0.0, 0.0, 27.071]], "elements": ["Pb", "Pb", "Pb", "Pb", "Pb", "O", "O", "O", "O", "O", "O", "O", "O", "O", "O", "Pb", "Pb", "Pb", "Pb", "Pb", "Pb", "Pb", "Pb", "Pb", "Pb", "O", "O", "O", "O", "O", "O", "O", "O", "O", "O", "Pb", "Pb", "Pb", "Pb", "Pb", "Ni", "Ni", "Ni", "Ni", "Ni", "Ni", "Ni", "Ni", "Ni", "Ni", "Ni", "Ni", "Ni", "Ni", "Ni", "Ni", "Ni", "Ni", "Ni", "Ni", "Ni", "Ni", "Ni", "Ni", "Ni", "Ni", "Ni", "Ni", "Ni", "Ni", "Ni", "Ni", "Ni", "Ni", "Ni", "Ni", "Ni", "Ni", "Ni", "Ni", "Ni", "Ni", "Ni", "Ni", "Ni", "Ni", "Ni", "Ni", "Ni", "Ni", "Ni", "Ni", "Ni", "Ni", "Ni", "Ni", "Ni", "Ni", "Ni", "Ni"], "positions_angstrom": [[-3.98, 5.969, 5.5], [-3.98, 9.948, 5.5], [-0.001, 1.99, 5.5], [-0.001, 5.969, 5.5], [-3.98, 1.99, 5.5], [-3.981, 3.981, 6.695], [-3.981, 7.96, 6.695], [-0.002, 0.002, 6.695], [-0.002, 3.981, 6.695], [-0.002, 7.96, 6.695], [-1.992, 5.97, 6.697], [-1.992, 9.948, 6.697], [-5.97, 5.97, 6.697], [1.987, 5.97, 6.697], [-1.992, 1.991, 6.697], [-1.99, 3.979, 7.889], [-1.99, 7.958, 7.889], [-5.968, 3.979, 7.889], [1.989, 3.979, 7.889], [1.989, 7.958, 7.889], [-3.962, 5.971, 10.816], [-3.978, 9.928, 10.797], [0.0, 2.011, 10.791], [-0.004, 5.961, 10.815], [-3.981, 1.998, 10.788], [-3.973, 3.981, 12.002], [-3.971, 7.951, 12.008], [-0.008, 0.007, 11.958], [0.014, 3.977, 12.018], [-0.004, 7.965, 11.972], [-1.982, 5.961, 12.026], [-1.991, 9.946, 11.971], [-5.966, 5.968, 11.992], [1.991, 5.966, 11.999], [-1.989, 2.01, 11.966], [-1.986, 3.974, 13.211], [-1.986, 7.961, 13.206], [-5.973, 3.987, 13.151], [-5.97, 7.953, 13.208], [1.993, 7.962, 13.145], [-2.53, 9.119, 15.612], [-3.061, 6.73, 15.63], [0.39, 12.304, 15.618], [-0.136, 9.917, 15.641], [-4.381, 10.71, 15.637], [-4.918, 8.326, 15.61], [-5.441, 5.935, 15.621], [-1.996, 11.505, 15.628], [-6.24, 12.299, 15.624], [-6.778, 9.917, 15.634], [-7.299, 7.527, 15.616], [-3.855, 13.104, 15.637], [-0.675, 7.53, 15.611], [-9.158, 9.121, 15.611], [-5.71, 14.69, 15.612], [-1.549, 10.147, 17.595], [-2.078, 7.758, 17.616], [-2.606, 5.377, 17.603], [0.841, 10.945, 17.605], [-3.408, 11.741, 17.607], [-3.936, 9.349, 17.577], [-4.461, 6.963, 17.594], [-1.003, 12.544, 17.595], [-5.26, 13.342, 17.587], [-5.79, 10.935, 17.611], [-6.324, 8.56, 17.614], [-2.87, 14.125, 17.6], [-7.648, 12.533, 17.594], [-8.185, 10.145, 17.575], [-8.694, 7.762, 17.6], [-0.564, 11.182, 19.586], [-1.095, 8.794, 19.586], [-1.625, 6.407, 19.586], [-2.156, 4.02, 19.586], [-2.421, 12.773, 19.586], [-2.952, 10.386, 19.586], [-3.482, 7.999, 19.586], [-4.013, 5.611, 19.586], [-4.278, 14.365, 19.586], [-4.808, 11.977, 19.586], [-5.339, 9.59, 19.586], [-5.87, 7.203, 19.586], [-6.665, 13.569, 19.586], [-7.196, 11.182, 19.586], [-7.726, 8.794, 19.586], [-2.51, 9.06, 21.588], [-3.04, 6.672, 21.588], [0.408, 12.243, 21.588], [-0.122, 9.855, 21.588], [-4.366, 10.651, 21.588], [-4.897, 8.264, 21.588], [-5.427, 5.876, 21.588], [-1.979, 11.447, 21.588], [-6.223, 12.243, 21.588], [-6.754, 9.855, 21.588], [-7.284, 7.468, 21.588], [-3.836, 13.038, 21.588], [-0.653, 7.468, 21.588], [-9.141, 9.06, 21.588], [-5.693, 14.63, 21.588]]}, "notes_on_the_results": {"warnings": ["The ceramic's top, from which the height is taken, is at its highest Pb, and 0.29 Å above the bare face's. Of the atoms in its outer 1 Å, 5 of 5 Pb have risen by 0.22 to 0.29 Å and 10 of 10 O have risen by 0.22 to 0.29 Å.", "The ceramic itself would cleave for less than the work of adhesion, at 0.38 J/m²."]}, "run_times": ["search of a film's placings with PET-MAD (100 atoms): 50 s on 16 vCPUs (AMD EPYC).", "r²SCAN+rVV10 relaxation of a slab, 5 runs (40 to 100 atoms): 31 to 643 s each on 16 vCPUs (AMD EPYC).", "r²SCAN+rVV10 levels of a slab (100 atoms): 242 s on 16 vCPUs (AMD EPYC)."]}